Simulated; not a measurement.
{"formula": "Zr6Bi2Te", "space_group": "Amm2", "property": "optical response and colour of a metal", "method": {"name": "r²SCAN", "program": "dft", "known_error": "In our tests on 21 metals, its reflectance near 633 nm missed the measured one by 4 percentage points in the median, but by 19 to 28 in copper, TiN and AuAl₂, and in an earlier test by 38 in VN."}, "notes": ["The spectrum is that of independent particles, without local fields or spin–orbit coupling. The free electrons' damping isn't calculated, but taken as 0.1 eV. The transitions between bands are smeared by 0.1 eV, and their lifetimes, which would smooth peaks and dips, are left out.", "A reflectance is a flat surface's at normal incidence, and the colour is that of its mirror reflection in daylight. They and ε are means over polarisations. The film is free-standing and has that mean ε, and the sunlight is AM1.5G. The sphere is far smaller than the wavelength, and a value for a range is a mean over photon energy.", "The lowest plasmon is taken as the first energy at which ε₁ rises through zero with an ε₂ under 2, or under 5 if that zero is sharp. The strongest peak of energy loss can lie far higher. Over 8 eV ε₁ often grazes zero, so the plasmon can be many eV wide, and another zero could have counted. Its energy hasn't been tested against measurement."], "values": {"unscreened_plasma_energy_of_free_electrons_eV": 2.27, "least_unscreened_plasma_energy_over_polarisations_eV": 2.2, "polarisation_of_plasmon_and_onset": "none, as they are those of the mean ε", "lowest_plasmon_eV": 17.05, "interband_onset_eV": null, "reflectance_percent": {"450 nm": 45, "550 nm": 56, "633 nm": 58, "650 nm": 58}, "permittivity_at_633_nm": {"ε1": -1.1, "ε2": 26}, "interband_ε2": {"0.5 eV": 54, "0.75 eV": 40, "1 eV": 34, "1.25 eV": 30, "1.5 eV": 29, "2 eV": 25, "3 eV": 13, "5 eV": 8.4}, "plasmonic_quality_−ε1/ε2_at_633_nm": 0.04, "colour_CIELAB": {"L*": 79, "a*": -1, "b*": 10, "C*": 10}, "sunlight_absorbed_by_an_opaque_piece_percent": 44, "daylight_through_a_10_nm_film_percent": 23, "width_of_hyperbolic_range_eV": 0.0, "absorption_of_a_small_sphere_in_water_um2_per_um3": {"400 to 700 nm": 16, "700 to 1350 nm": 4.3}, "mean_interband_ε2_from_800_to_2500_nm": 36}, "structure": {"cell": {"a": 3.939, "b": 13.403, "c": 8.018}, "sites": [["Zr", "2a", 0, 0, 0], ["Zr", "2b", 0.5, 0, 0.3133], ["Zr", "4d", 0, 0.1164, 0.5858], ["Zr", "4e", 0.5, 0.1984, 0.9282], ["Bi", "4d", 0, 0.1759, 0.2238], ["Te", "2b", 0.5, 0, 0.7524]], "relaxed_in": "r²SCAN", "starting_structure": "a calculated one from the Alexandria database"}, "ground_state": {"method": "r²SCAN", "program": "dft", "energy_above_hull_meV_per_atom": 53, "magnetic_order": "none"}, "notes_on_the_results": {"notes": ["The free electrons' plasma energy is 2.27 eV (2.4 along a, 2.2 along b and 2.2 along c). The mean ε₁ first rises through zero at 0.48 eV, but with an ε₂ of 61 that is too damped to count as a plasmon. The lowest zero that is sharp, or has little loss, is the plasmon at 17.05 eV.", "Up to 8 eV, the mean ε₂ of the transitions between bands has a local peak of 10 at 6.0 eV. It is already over 1 at 0.3 eV, the lowest energy that is looked at, so no onset is given. A clear window, in which it stays under 1 just above the plasmon, is looked for only where the plasmon lies under 5 eV.", "At 633 nm, by axis, ε is −1.6 + 24i along a, −1.9 + 29i along b and 0.19 + 25i along c. Depending on the polarisation, it reflects 58% along a, 61% along b and 57% along c, a contrast of 4 points.", "The absorption of a small sphere of it in water has no strong, clear peak between 0.5 and 5 eV, but rises to 48 μm² per μm³ by 5 eV. The sphere's plasmon needs ε₁ near −3.5 and a small ε₂.", "From 5.30 eV to 6.01 eV, ε₁ is negative for one polarisation and positive for another, and that is the widest of several such stretches. But to count as hyperbolic it has to be larger in size than ε₂ in both, and no such range is 0.05 eV wide. Within that stretch it comes nearest at 5.76 eV, where ε is −0.09 + 8.6i along a, 2.1 + 10i along b and −1.3 + 10i along c."]}, "run_times": {"this_property": ["r²SCAN single point with independent-particle optics (9 atoms, 288 k-points, 72-point k-mesh for the optics, 150 bands, k·p interpolation between the k-points): 1.8 min on 4 vCPUs (AMD EPYC)."]}}